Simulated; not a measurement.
{"formula": "CrZr6I12", "space_group": "R-3", "property": "effective masses", "method": {"name": "r²SCAN+rVV10 without spin–orbit coupling or phonons, as the bare bands' conductivity masses, averaged over each edge's carriers at 300 K", "program": "The DFT code and BoltzTraP2 26.3.1"}, "notes": ["A carrier's mass is the harmonic mean over directions.", "The distance to the next band is the least at one k-point, among the states within 0.1 eV of the edge.", "Spin–orbit coupling on its heavy atoms can change the masses markedly.", "Coordinates of k are in the reciprocal axes of the conventional cell.", "The remaining notes are on the crystal's structure and ground state.", "r²SCAN puts the magnetic metals Cr, Fe and Co too low in energy beside many of their compounds, so this crystal's energy above the hull may be too high."], "caution": "Some of these results are doubtful; see the notes after them.", "values": {"electron_mass_mₑ": 2.2, "electron_masses_by_direction_mₑ": {"in the ab plane": 6.9, "along c": 0.91}, "electron_density_of_states_mass_mₑ": 5.0, "effective_density_of_conduction_states_at_300_K_per_cm3": 2.8e+20, "conduction_bottom_at": "zone-boundary point k = (0.5, 0, 0.5)", "distance_to_the_next_conduction_band_eV": 0.52, "hole_mass_mₑ": 6.7, "hole_masses_by_direction_mₑ": {"in the ab plane": 7.2, "along c": 5.9}, "hole_density_of_states_mass_mₑ": 10, "effective_density_of_valence_states_at_300_K_per_cm3": 8.4e+20, "valence_top_at": "near k = (0.53, 0, 0.08)", "distance_to_the_next_valence_band_eV": 0.0}, "structure": {"cell": {"a": 14.855, "c": 10.134}, "sites": [["Cr", "3a", 0, 0, 0], ["Zr", "18f", 0.0434, 0.151, 0.8578], ["I", "18f", 0.0241, 0.5874, 0.6652], ["I", "18f", 0.0516, 0.1789, 0.3289]], "relaxed_in": "r²SCAN+rVV10", "starting_structure": "a calculated one from the Materials Cloud three-dimensional crystals database, as copied in the data set Massive Atomic Diversity"}, "ground_state": {"method": "r²SCAN+rVV10", "program": "dft", "energy_above_hull_meV_per_atom": 1, "magnetic_order": "none"}, "notes_on_the_results": {"notes": ["The remaining notes are on the crystal's structure and ground state.", "At its size, the gap in r²SCAN+rVV10 is typically 20 to 40% too narrow, by our tests, and can be under half the real one."], "on_the_method": {"known_error": "We have no test on bands as narrow as its holes', whose masses depend strongly on the functional, and whose real carriers often hop as small polarons."}}, "run_times": {"this_property": ["r²SCAN+rVV10 single point with band energies, 5 runs (19 atoms, 3×3×3 k-mesh): from 8 s (bands at 19 k-points) to 85 s (bands at 320 k-points) on 16 vCPUs (AMD EPYC), summing to 4.6 min.", "r²SCAN+rVV10 single point with band energies (19 atoms, 3×3×3 k-mesh, bands at 1 k-point): 17 s on 4 vCPUs (Intel Xeon).", "BoltzTraP2, band interpolation and Boltzmann transport (19 atoms, 6 bands, 403 irreducible k-points): 4 s on 4 vCPUs (AMD EPYC).", "Together these used 75 vCPU-minutes."]}}